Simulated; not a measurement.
{"fragment": "CH3C(C)C", "formula": "C4H3", "face": "Ir(111)", "about": "Part of a network of reactions for the thermal atomic layer deposition of Ir on itself. The slab was cut from the crystal at rev-vdW-DF2's lattice (a = 3.859 Å), and is 11.1 Å thick, with its lowest 67% of atoms held. In rev-vdW-DF2's tests of this slab with Cl, CO and an adatom, a finer k-mesh than the energies' moved an energy of adsorption by up to 0.02 eV (1.0%), a wider cell (where the site was the same) by 0.05 eV (2.3%), and more held layers by 0.06 eV (2.9%), where the percentages are of those energies' mean size.", "method": "Plane-wave PAW DFT. rev-vdW-DF2 made the structures and vibrations, from starts that learned potentials proposed, and r²SCAN+rVV10, optB88-vdW and RPBE are single points on those structures. optB88-vdW is close kin to rev-vdW-DF2, so their agreement shows little, and RPBE has no dispersion, so it binds large fragments too weakly. A star marks what is adsorbed. Each fragment is alone in its cell on a clean face, where a film that grows is crowded and rough. Energies are electronic, with no zero-point energy unless they say so. The slab is Ir96, with its lowest 64 atoms held, in a cell of 1.03 nm² by 27.5 Å, with a dipole correction. Its k-mesh is 2×2 shifted for structures and 3×3 shifted for energies, which are extrapolated from a Gaussian smearing of 0.2 eV. Each energy had a search for lower electronic states. rev-vdW-DF2's also tested for a magnet, and the other methods have spin only where it found one. Free molecules and solids were relaxed in rev-vdW-DF2 too, in cells and meshes of their own, and each method has one cutoff for them and the slab. Atoms count as bonded within 1.22 times the sum of their covalent radii plus 0.1 Å, and hollows of different stacking aren't told apart. Wavenumbers are with the slab held still, so by the reduced mass the stretch of a bond to one of its atoms is too low, by up to about half where that atom is much the lighter.", "search": "The learned potential PET-MAD relaxed 112 starts, which were made by docking it at random sites. It then tried 64 changes to the lowest. Another learned potential relaxed 144 more starts. DFT relaxed 2 of the proposed structures.", "known_errors": ["Against 9 binding energies of H, O and small molecules on Ru, Rh and Ir, derived from measurements, the mean absolute error was 0.33 eV (29% of the mean size) in rev-vdW-DF2, 0.49 (43%) in r²SCAN+rVV10, 0.33 (29%) in optB88-vdW and 0.29 (25%) in RPBE. In rev-vdW-DF2, all of them were too strong. RPBE's error is mostly that of NH₃ and two alkanes, which it binds too weakly or not at all. In rev-vdW-DF2, 7 differences between them of over 0.2 eV (0.61 on average) were 25% off, and 100% had the right sign. So rev-vdW-DF2 missed our pass mark (0.2 eV and 25%, with differences under 50% off and 85% right in sign). Trends between faces are barely tested. No measured case had a halogen, a precursor or a large ligand, or was on Mo or a compound.", "A random 75 early fragments were searched again, about three times as hard and from another seed. In rev-vdW-DF2 that found a state over 0.1 eV lower (3% of a mean formation energy) in 6 of them, by at most 0.8 eV. The larger ones among them had had about 50 to 65 starts on PET-MAD, where later ones have 112."], "first_starts_that_became_something_else_on_PET-MAD": {"CH3CCC*": 6, "cyclo[C(CH3)CC]*": 6}, "formation_energy_eV": {"reaction": "4 CH4(g) → CH3C(C)C* + 6.5 H2(g)", "rev-vdW-DF2": 4.07, "r²SCAN+rVV10": 4.4, "optB88-vdW": 4.24, "RPBE": 5.39, "range": "1.32 eV, 29% of their mean size (0.33 eV without RPBE)", "signs": "agree"}, "in_rev-vdW-DF2": {"bonded": "C to 3 Ir (×2); C to 1 Ir", "bonds_to_the_slab_Å": {"C1–Ir(s)": [1.99, 2.09, 2.1], "C2–Ir(s)": [2.15], "C3–Ir(s)": [1.99, 2.09, 2.1]}, "own_bonds_Å": {"C1–C2": 1.48, "C2–C3": 1.48, "C2–C4": 1.49, "C4–H5": 1.1, "C4–H6": 1.1, "C4–H7": 1.1}, "bader_charge_e": -0.62, "bader_charges_e": {"C1": -0.37, "C2": -0.02, "C3": -0.37, "C4": 0.04, "H5": 0.04, "H6": 0.04, "H7": 0.04}, "work_function_eV": {"clean": 5.75, "with_it": 5.17}, "d_band_centre_of_the_bonded_atoms_when_clean_eV": -2.13, "largest_move_of_a_slab_atom_Å": 0.18, "wavenumbers_cm-1": "134 175 182 335 348 448 463 544 622 624 850 925 1003 1118 1245 1349 1414 1418 2935 2998 3027", "poses_and_their_eV_above_it_on_the_structures_mesh": [["C to 3 Ir (×2); C to 1 Ir", 0.0], ["C to 3 Ir (×2); C to 1 Ir", 0.07]], "structure_Å": "C1 0.00 0.00 1.32; C2 1.21 -0.46 2.03; C3 2.43 0.00 1.32; C4 1.22 -1.40 3.19; H5 0.32 -2.03 3.17; H6 2.12 -2.03 3.17; H7 1.21 -0.81 4.12; Ir(s) -1.52 -0.89 0.17; Ir(s) 1.22 -1.01 -0.05; Ir(s) -0.16 1.54 0.07; Ir(s) 3.94 -0.89 0.18; Ir(s) 2.57 1.55 0.08"}, "run_times": ["a search for a fragment's poses with the learned potential PET-MAD (103 atoms): 453 s on 16 vCPUs (AMD EPYC).", "relaxations with a learned potential, and not DFT (103 atoms): 12 s on one shared H100.", "rev-vdW-DF2 relaxation of a slab, 3 runs (96 to 103 atoms): 58 to 203 s each on 16 vCPUs (AMD EPYC).", "rev-vdW-DF2 single point on a slab, with a search for lower electronic states, 3 runs (96 to 103 atoms): 30 to 691 s each on 16 vCPUs (AMD EPYC).", "r²SCAN+rVV10 single point on a slab, with a search for lower electronic states, 2 runs (96 to 103 atoms): 206 to 326 s each on 16 vCPUs (AMD EPYC).", "optB88-vdW single point on a slab, with a search for lower electronic states, 2 runs (96 to 103 atoms): 52 to 110 s each on 16 vCPUs (AMD EPYC).", "RPBE single point on a slab, with a search for lower electronic states, 2 runs (96 to 103 atoms): 39 to 61 s each on 16 vCPUs (AMD EPYC).", "rev-vdW-DF2 force constants of an adsorbate by finite differences in the DFT code, 2 runs (103 atoms): 605 to 768 s each on 16 vCPUs (AMD EPYC)."]}